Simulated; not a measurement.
{"formula": "LuNi2B2C", "space_group": "I4/mmm", "property": "relaxed structure and ground state", "method": {"name": "r²SCAN", "program": "VASP 6.6.1", "in_general": "The crystal is relaxed with density functional theory in VASP, a plane-wave PAW code, using r²SCAN, a meta-GGA functional, with spin. DFT starts from a learned potential's guess (PET-MAD or PET-OMat) where that lies near the starting structure, and from the starting structure too where the guess goes far. A few collinear magnetic orders are tried wherever a moment survives, and the relaxation keeps the starting symmetry unless such an order lowers it. All this is at 0 K, for perfectly ordered crystals, without zero-point energy, spin–orbit coupling, a Hubbard U or long-range dispersion forces. VASP gives the energies, forces and stresses, and our own optimiser moves the atoms and the cell, with the stress corrected for the finite cutoff."}, "values": {"volume_Å3_per_atom": 10.43, "density_g_per_cm3": 8.65, "formation_energy_eV_per_atom": -0.548, "cohesive_energy_eV_per_atom": 6.13, "band_gap_eV": 0.0, "magnetic_order": "none"}, "structure": {"cell": {"a": 3.446, "c": 10.537}, "sites": [["Lu", "2a", 0, 0, 0], ["Ni", "4d", 0, 0.5, 0.25], ["B", "4e", 0, 0, 0.3589], ["C", "2b", 0, 0, 0.5]], "relaxed_in": "r²SCAN", "starting_structure": "a calculated one from the Materials Project", "before_relaxation": {"space_group": "I4/mmm", "cell": {"a": 3.466, "c": 10.546}, "sites": [["Lu", "2a", 0, 0, 0], ["Ni", "4d", 0, 0.5, 0.25], ["B", "4e", 0, 0, 0.359], ["C", "2b", 0, 0, 0.5]]}}, "notes_on_the_results": {"notes": ["Relaxed LuNi₂B₂C: space group I4/mmm, 6 atoms in the primitive cell, 10.43 Å³ per atom, 8.65 g/cm³", "Neighbours: Lu has 4 C at 2.44 Å, 8 B at 2.85 Å, 8 Ni at 3.15 Å and 4 Lu at 3.45 Å. Ni has 4 B at 2.07 Å, 4 Ni at 2.44 Å and 4 Lu at 3.15 Å [NiB₄ tetrahedron]. B has 1 C at 1.49 Å, 4 Ni at 2.07 Å and 4 Lu at 2.85 Å. C has 2 B at 1.49 Å (180° apart) and 4 Lu at 2.44 Å.", "Formation energy: −0.548 eV per atom, from hcp Lu (space group P6_3/mmc, ferromagnetic in r²SCAN, unlike the real metal; the moments lower it by about 25 meV per atom), ferromagnetic fcc Ni (space group Fm-3m), α-rhombohedral B (space group R-3m) and graphite (space group P6_3/mmc).", "Magnetism: no moments. No lower state came from starting with parallel or opposed spins.", "Band gap (r²SCAN): none, so it is a metal. The density of states at the Fermi level, averaged over about 0.1 eV, is 0.56 per eV per atom."]}, "run_times": {"this_calculation": ["VASP, r²SCAN single point, 12 runs: from 57 s (6 atoms, 400 k-points, light settings) to 11 min (12 atoms, 200 k-points, spin-polarised, light settings) on 4 vCPUs (Intel Xeon), summing to 47 min.", "The learned potential PET-OMat, finite-difference Hessian to precondition DFT's relaxation, 2 runs (6 atoms): 5 to 8 s each on 4 vCPUs.", "VASP, r²SCAN relaxation (6 atoms, 288 k-points, 2 steps): 3.2 min on 4 vCPUs (Intel Xeon).", "VASP, r²SCAN relaxation (6 atoms, 800 k-points, 2 steps): 2.4 min on 16 vCPUs (Intel Xeon).", "VASP, r²SCAN single point with band energies (6 atoms, 800 k-points, bands at 172 k-points): 2.6 min on 16 vCPUs (AMD EPYC).", "Together these used 4.7 vCPU-hours."]}}